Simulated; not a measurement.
{"formula": "PrZr2F11", "space_group": "Ibam", "property": "electric field gradients and quadrupole couplings", "method": {"name": "r²SCAN", "program": "our DFT code", "known_error": "In our tests on 74 crystals, 83 quadrupole couplings of various elements lay typically 10% from the measured ones, and within 25% four times in five, though small ones can be far off."}, "notes": ["The gradients are for atoms at rest. Vzz is the tensor's principal value of largest size. A coupling is the size of eQVzz/h, for the isotope's tabulated quadrupole moment Q (Stone, IAEA, INDC(NDS)-0833, 2021). A site's number counts its element's sites in the structure's order.", "Any hyperfine field from the 4f moments of Pr is left out.", "The remaining notes are on the crystal's structure and ground state.", "Pr is calculated as trivalent, with its 4f electrons held in the core, so their moment and levels are left out. Its PAW file is pslibrary's, regenerated with an added f projector that was set by agreement with VASP.", "Pr's filled 4f level can really lie above the anions' bands, and narrow the gap greatly.", "The gap in r²SCAN is usually too narrow, unless a real 4f level lies inside it."], "structure": {"cell": {"a": 7.801, "b": 10.098, "c": 11.017}, "sites": [["Pr", "4a", 0, 0, 0.25], ["Zr", "8j", 0.1329, 0.3193, 0], ["F", "4d", 0.5, 0, 0], ["F", "8j", 0.13, 0.7193, 0], ["F", "16k", 0.1028, 0.1858, 0.1365], ["F", "16k", 0.2353, 0.0766, 0.3714]], "relaxed_in": "r²SCAN", "starting_structure": "a measured one from the Crystallography Open Database"}, "values": {"sites": {"Pr": {"Vzz_1e21_V_per_m2": null}, "Zr": {"Vzz_1e21_V_per_m2": -6.41, "asymmetry": 0.23, "Vzz_axis": "at 53° to its shortest bond (to F)", "isotope": "91Zr", "quadrupole_coupling_size_MHz": 27.3, "highest_NQR_line_MHz": 8.09}, "F1": {"Vzz_1e21_V_per_m2": 10.1, "asymmetry": 0.52}, "F2": {"Vzz_1e21_V_per_m2": 9.95, "asymmetry": 0.1}, "F3": {"Vzz_1e21_V_per_m2": 6.66, "asymmetry": 0.51}, "F4": {"Vzz_1e21_V_per_m2": 6.42, "asymmetry": 0.4}}}, "ground_state": {"method": "r²SCAN", "program": "our DFT code", "energy_above_hull_meV_per_atom": 10, "magnetic_order_without_4f_moments": "none"}, "notes_on_the_results": {"notes": ["In 10²¹ V/m², Vzz comes out as +8.63 (asymmetry 0.31) at Pr. That isn't given as a value, since the 4f electrons are frozen as a round shell, which leaves out their own gradient."]}, "run_times": {"this_property": ["Our DFT code, r²SCAN single point with electric field gradients (28 atoms, 96 k-points): 13 s on 16 vCPUs (AMD EPYC)."]}}